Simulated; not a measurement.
{"formula": "TiNiPtGa", "space_group": "I-4m2", "property": "orbital make-up of the electronic states", "method": {"name": "r²SCAN, with Löwdin's projections of the states", "program": "our DFT code", "known_error": "In our tests on 61 crystals, our DFT code and VASP agreed within 0.05 eV on a centre and 1 point on a share nine times in ten, but another choice of orbitals often changes a share by 10 to 60% of itself, and typically moves a centre by 0.1 eV, or by 0.3 for an early metal's d and 0.7 for a metal's p."}, "notes": ["Our DFT code projects the states on free atoms' orbitals, made orthogonal by Löwdin's method, and our own script averages over energy, so counts and shares are approximate.", "A shell's centre is the mean energy of the middle 80% of its filled states, over all its element's atoms, and its marks are the means around their 10% and 90% points. Its count includes its share of the bonds, so a formally empty shell has one too.", "Energies are from the Fermi level, and states are counted down to −12 eV, or −17 for Ti 3d, Ga 4s and Ga 4p. A shell may have gaps between its marks, so its centre is a mean and needn't be a level. Weight in a distant band can pull a mark far out, and the centre too.", "Densities of states are of both spins, and are converged to about 5%, except beside narrow peaks and in dips. Those at the Fermi level are averaged over about 0.1 eV, so beside a steep edge they take in its tail.", "The rest of the states lies in shells that aren't named, such as most elements' outer s, or in no orbital, as between the atoms. Most metals' empty p shells aren't projected on, so their neighbours' counts and shares take in part of that weight.", "These states are calculated without spin–orbit coupling, which would split Pt 5d.", "The remaining notes are on the crystal's structure and ground state.", "r²SCAN can give a metal moments that are too large, or that the real one lacks, and can choose the wrong order."], "structure": {"cell": {"a": 3.955, "c": 7.087}, "sites": [["Ti", "2a", 0, 0, 0], ["Ni", "2c", 0, 0.5, 0.25], ["Pt", "2d", 0, 0.5, 0.75], ["Ga", "2b", 0, 0, 0.5]], "relaxed_in": "r²SCAN", "starting_structure": "a calculated one from the Alexandria database"}, "values": {"filled_shells": {"Ti 3d": {"electrons_per_atom": 2.9, "centre_eV": -2.56, "lower_mark_eV": -5.9, "upper_mark_eV": -0.4}, "Ni 3d": {"electrons_per_atom": 8.8, "centre_eV": -2.33, "lower_mark_eV": -4.0, "upper_mark_eV": -1.3}, "Pt 5d": {"electrons_per_atom": 8.9, "centre_eV": -4.48, "lower_mark_eV": -5.9, "upper_mark_eV": -2.3}, "Ga 4s": {"electrons_per_atom": 1.2, "centre_eV": -7.74, "lower_mark_eV": -9.7, "upper_mark_eV": -2.6}, "Ga 4p": {"electrons_per_atom": 2.7, "centre_eV": -3.96, "lower_mark_eV": -6.8, "upper_mark_eV": -0.8}}, "states_at_the_fermi_level_per_eV_per_atom": 0.15, "mean_states_per_eV_per_atom_in_ranges_from_the_fermi_level": {"−1.5 to 0 eV": 0.51, "−0.3 to 0 eV": 0.33, "0 to 0.3 eV": 0.13, "0 to 1.5 eV": 0.77}, "shares_at_the_fermi_level_percent": {"Ti 3d": 49, "Ni 3d": 26, "Ga 4p": 12, "Pt 5d": 8, "the rest": 6}, "states_at_the_fermi_level_per_eV_per_atom_of_its_element": {"Ti 3d": 0.3, "Ni 3d": 0.16, "Pt 5d": 0.046, "Ga 4s": 0.002, "Ga 4p": 0.072}}, "ground_state": {"method": "r²SCAN", "program": "our DFT code", "energy_above_hull_meV_per_atom": 13, "magnetic_order": "ferromagnetic"}, "notes_on_the_results": {"notes": ["Within 1.5 eV of the Fermi level the density of states, per eV and atom and averaged over about 0.1 eV, is highest (1.30) at +1.20 eV. Within 1.5 eV of the Fermi level it is lowest (0.11) at +0.10 eV."]}, "run_times": {"this_property": ["Our DFT code, r²SCAN single point with density of states (4 atoms, 10×10×10 k-mesh, 19×19×19 k-mesh for the density of states, spin-polarised): 38 s on 16 vCPUs (AMD EPYC)."]}}